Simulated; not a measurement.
{"formula": "CsRb2PuCl8", "space_group": "P2/m", "property": "refractive index and optical absorption", "method": {"name": "r²SCAN+rVV10 by independent particles, moved to HSE06's gap, without excitons, local fields, phonons or spin–orbit coupling", "program": "dft", "known_error": "We have no test on magnets, and in our tests on 54 other crystals with direct gaps over 1.2 eV, it missed the refractive index measured below the gap by 3% on average."}, "notes": ["Spin–orbit coupling, which is left out, splits a partly filled f shell, and may change the gap and this spectrum markedly.", "The onsets share the error of HSE06's gap. We have no test on such magnets, and in our tests on four magnetic dioxides of actinides HSE06 missed the measured gap by 0.3 eV on average.", "The remaining notes are on the crystal's structure and ground state.", "A partly filled 5f shell has several states in r²SCAN, and a calculation can end in one that is up to 0.1 eV per atom above the lowest, with another gap and another ranking of the magnetic orders.", "r²SCAN puts the filled 5f levels of plutonium too high and the empty ones too low, so the real gap may be much wider than r²SCAN's, as it was by 1.5 to 2 eV in our tests of three dioxides.", "r²SCAN+rVV10 can choose the wrong magnetic order, or give one to a crystal that really has none."], "caution": "Some of these results are doubtful; see the notes after them.", "structure": {"cell": {"a": 6.508, "b": 9.882, "c": 6.746, "beta": 95.08}, "sites": [["Cs", "1a", 0, 0, 0], ["Rb", "2l", 0.5, 0.2623, 0.5], ["Pu", "1b", 0, 0.5, 0], ["Cl", "2m", 0.4912, 0, 0.8052], ["Cl", "2n", 0.3569, 0.5, 0.2037], ["Cl", "4o", 0.1011, 0.3082, 0.7607]], "relaxed_in": "r²SCAN+rVV10", "starting_structure": "a calculated one from the Alexandria database"}, "values": {"refractive_index_at_long_wavelengths": 1.66, "electronic_permittivity": 2.77, "refractive_index_at_589_nm": 1.72, "refractive_index_at_589_nm_by_polarisation": {"along a": 1.63, "along b": 1.66, "perpendicular to the ab plane": 1.85}, "birefringence_at_long_wavelengths": 0.151, "birefringence_at_589_nm": 0.219, "abbe_number": null, "onset_of_direct_absorption_at_1_per_μm_eV": 2.32, "onset_above_band_gap_eV": 0.03, "onset_of_direct_absorption_at_10_per_μm_eV": 3.03, "direct_absorption_at_589_nm_per_μm": 0, "efficiency_of_an_ideal_solar_cell_0.5_μm_thick_by_direct_absorption_percent": 5.1}, "ground_state": {"method": "r²SCAN+rVV10", "program": "dft", "energy_above_hull_meV_per_atom": 112, "magnetic_order": "antiferromagnetic"}, "notes_on_the_results": {"notes": ["Every transition is moved up by 1.52 eV, which makes the least direct gap 2.30 eV, as in HSE06. That is also its band gap, to within 0.02 eV.", "The transition across r²SCAN+rVV10's least direct gap is forbidden or nearly so: its Kane energy 2|p|²/m is under 0.01 eV. The first transition at that point whose mean Kane energy is 1 eV or more lies 2.77 eV higher.", "Some polarisation reaches 1 per μm at 2.30 eV, but from 2.36 to 2.89 eV none does, and only at 3.46 eV do they all. The first polarisation lies along b and the last at 29° from a, 90° apart. In between, the strongest absorption falls back to 0.00 per μm, at 2.74 eV.", "Up to 9 eV, the mean ε₂, smoothed by 0.1 eV, has 5 peaks, of which the lowest in energy and the most prominent are 1.1 at 3.1 eV, 3.1 at 5.0 eV, 1.4 at 5.9 eV and 2.0 at 7.1 eV.", "The mean index rises by 0.0542 from 656 to 486 nm, for an Abbe number of 13.3, which doesn't count, since the crystal absorbs at or near those wavelengths.", "Sunlight (AM1.5G) offers 9.2 mA/cm² above the band gap of 2.29 eV, of which a film 500 nm thick on a mirror, with no reflection at its front, absorbs 2.8. With only the radiative loss of a perfect absorber with that gap, a film's efficiency would be 5.1%. That is as uncertain as the absorption near the edge.", "The shift exceeds the gap that it corrects, so the strength of the absorption near the edge is uncertain. Where that absorption is strong, the index is uncertain too, even at long wavelengths. In a magnet one shift for all transitions is crude, and those within an ion's own shell, which colour many such crystals, are missing. With Pu, spin–orbit coupling could lower the edge by anything from almost nothing to about 1.2 eV, and no value from this spectrum is corrected for that. If p, d or f levels of Pu form a band edge, spin–orbit coupling mixes them, which can brighten a weak or forbidden transition, though not one that parity forbids, and can shrink the spread between polarisations. r²SCAN+rVV10 misplaces the f levels of Pu, so the transitions from or to them are unreliable.", "A weaker band lies below the main absorption, and the onset at 1 per μm may be either's.", "The remaining notes are on the crystal's structure and ground state.", "The ground state's moments on plutonium are the spins alone, without the orbital moments that spin–orbit coupling brings. The real moments on plutonium, and their order, may be quite different, or they may vanish.", "A further run with spin–orbit coupling ended with markedly other moments than the ground state's, which may or may not be the coupling's doing."]}, "run_times": {"this_property": ["HSE06 single point with band energies, 2 runs (24 atoms, 12 k-points, bands at 6 k-points, spin-polarised): 10 to 11 min each on 32 vCPUs (AMD EPYC).", "PBEsol+U single point, 2 runs (24 atoms, 4 k-points, spin-polarised): 12 to 16 s each on 4 vCPUs (AMD EPYC).", "PBEsol+U search for the lowest filling of the orbitals (24 atoms, 4 k-points, spin-polarised, light settings): 53 s on 4 vCPUs (AMD EPYC).", "r²SCAN+rVV10 single point with independent-particle optics, 2 runs (24 atoms, 48 k-points, spin-polarised): 69 s (1 k-point for the optics, 65 empty bands) and 21 min (170 empty bands, k·p interpolation between the k-points) on 16 vCPUs (AMD EPYC).", "Together these used 17 vCPU-hours."]}}